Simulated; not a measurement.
{"step": "Ir(cod)(Cp)* → Ir(cyclo[CCHCHCHCH])(cod)* + H*", "covered_by": "NH*, 9 in the cell, or 5.6 a nm²", "abbreviations": {"cod": "1,5-cyclooctadiene, C8H12", "Cp": "cyclopentadienyl, C5H5"}, "face": "Ir(111)", "about": "Part of a network of reactions for the thermal atomic layer deposition of Ir on itself. The slab was cut from the crystal at rev-vdW-DF2's lattice (a = 3.859 Å), and is 11.1 Å thick, with its lowest 67% of atoms held. In rev-vdW-DF2's tests of this slab with Cl, CO and an adatom, a finer k-mesh than the energies' moved an energy of adsorption by up to 0.02 eV (1.0%), a wider cell (where the site was the same) by 0.05 eV (2.3%), and more held layers by 0.06 eV (2.9%), where the percentages are of those energies' mean size.", "method": "Plane-wave PAW DFT in our DFT code. rev-vdW-DF2 made the structures and vibrations, from starts that learned potentials proposed, and r²SCAN+rVV10, optB88-vdW and RPBE are single points on those structures. optB88-vdW is close kin to rev-vdW-DF2, so their agreement shows little. RPBE has no dispersion, so it binds large fragments too weakly, to the slab and to each other. A star marks what is adsorbed. Energies are electronic, with no zero-point energy unless they say so. PET-MAD ran with D3 dispersion. The slab is Ir150, with its lowest 100 atoms held, in a cell of 1.61 nm² by 32.5 Å, with a dipole correction. Its k-mesh is 2×2 shifted for structures and 3×3 shifted for energies, which are extrapolated from a Gaussian smearing of 0.2 eV. Each energy had a search for lower electronic states. rev-vdW-DF2's also tested for a magnet, and the other methods have spin only where it found one. In a bond or a structure the slab's atoms are marked (s) and the layer's (l), and z is from the slab's highest atom under the layer alone. Atoms count as bonded within 1.22 times the sum of their covalent radii plus 0.1 Å, and hollows of different stacking aren't told apart. Wavenumbers are with the slab held still, so by the reduced mass the stretch of a bond to one of its atoms is too low, by up to about half where that atom is much the lighter. The layer is held still too, so the stretch of a heavy atom's bond to one of its light atoms can be several times too low. The layer's copies are spectators, and whatever the equation names is added to them. Every structure has that same count, which stay whole on the slab but are arranged anew, and its energy is taken against the layer alone, as its own search arranged it, which needn't be the lowest way. What is added can squeeze the spectators into the rest of a small cell, which can cost more than on a wide face at this coverage. Only a metal atom that is added, bare or in a complex, may bond to spectators, and not if one of its ligands is their like. Any other bond to one counts as another species, and so as another step. Whether such a layer would form, or last at a process's temperature, isn't tested here. Each reactant and product is at its lowest found, in a cell of its own with the whole layer. But Ir(cod)(Cp)* was sought by landing the free molecule, so a lower form may lie behind a barrier. A path may pass through such a form, and the values still count from the given one.", "the_layer_alone_in_rev-vdW-DF2": {"copies_by_their_bonds": {"N to 3 Ir": 9}}, "search": "The learned potential PET-MAD began 18 scans and 40 guesses with the bonds half made, tried tops in 64 further arrangements of the spectators, and refined the lowest. DFT tried 3 of its lowest paths, and a lower one may exist. Moves between sites, of the spectators too, are taken to be faster than the step.", "known_errors": ["Against 15 barriers of small molecules on Ru, Rh, Ir and NiAl, derived from measurements (three are those of functionals that match molecular beams, one of them RPBE), the mean absolute error was 0.41 eV (46% of the mean size) in rev-vdW-DF2, 0.50 (55%) in r²SCAN+rVV10, 0.35 (39%) in optB88-vdW and 0.16 (18%) in RPBE. On average rev-vdW-DF2 put the 7 from the gas 0.56 eV (77%) too low, the 5 splittings on the surface 0.29 eV (31%) too low and the 3 recombinations 0.28 eV (22%) too high. In rev-vdW-DF2, 29 differences between them of over 0.2 eV (0.87 on average) were 58% off, and 86% had the right sign. So rev-vdW-DF2 missed our pass mark (0.2 eV and 25%, with differences under 50% off and 85% right in sign). RPBE met it. Trends between faces are barely tested. No measured case had a halogen, a precursor or a large ligand, or was on Mo or a silicide.", "In all 26 whole reactions that were checked against tabulated enthalpies (of metal halides, carbonyls and RuO₄), all four methods put the way from the gaseous precursor to the film too far uphill, by a mean 1.6 to 1.9 eV a molecule (47% to 57% of the mean size). Their spread doesn't show this error, and how it's shared among the steps is unknown.", "That check is of clean faces. Among spectators only two values were checked, water's binding among O on Ru and CO's barrier to burning among O on Rh (with 0.44 of a layer, against the measured 0.5), and the mean absolute error was 0.18 eV (20% of the mean size) in rev-vdW-DF2, 0.33 (37%) in r²SCAN+rVV10, 0.18 (21%) in optB88-vdW and 0.27 (30%) in RPBE. These are too few for a pass.", "A lower arrangement may exist. A fragment that is no step's reactant has seldom had such a start.", "Of 161 random states and tops on covered faces, a search twice as long from another seed found one lower by over 0.1 eV for 29 (18%), by 1.12 eV at most, and only a higher one for 25. It found one for 1 of the 2 that had none.", "In 14 random cases with no spin in the narrower cells, VASP's r²SCAN+rVV10 gave the saddles' heights over their two ends within 0.008 eV of this program's on average (1.0% of their mean size), and 0.04 eV at worst."], "outcome": "The top is a saddle that was converged on DFT's forces, with a negative curvature along its mode. DFT relaxations from its two sides gave the structures before and after it. Those could stop at 0.05 eV/Å, so either may be a shelf and no true minimum.", "top_above_the_reactants_eV": {"covered": {"rev-vdW-DF2": 0.16, "r²SCAN+rVV10": -0.06, "optB88-vdW": 0.26, "RPBE": 0.86, "range": "0.92 eV, 275% of their mean size (0.32 eV without RPBE)"}, "clean": {"rev-vdW-DF2": 0.0, "r²SCAN+rVV10": 0.0, "optB88-vdW": 0.01, "RPBE": 0.04}}, "top_above_the_free_molecule_eV": {"covered": {"rev-vdW-DF2": -0.87, "r²SCAN+rVV10": -1.32, "optB88-vdW": -0.97, "RPBE": 1.12, "range": "2.44 eV, 228% of their mean size (0.45 eV without RPBE)", "signs": "differ, but only by RPBE's"}, "clean": {"rev-vdW-DF2": -1.22, "r²SCAN+rVV10": -1.56, "optB88-vdW": -1.27, "RPBE": 0.54}}, "rise_of_the_top_from_the_clean_face_eV": {"rev-vdW-DF2": 0.35, "r²SCAN+rVV10": 0.24, "optB88-vdW": 0.3, "RPBE": 0.58, "range": "0.34 eV, 93% of their mean size (0.11 eV without RPBE)", "signs": "agree"}, "rates": {"about": "By transition-state theory, at kT/h over the highest in free energy of the top and the two sides, with no tunnelling, diffusion or count of equivalent paths. Where two fragments meet, a constant is per site, and is to be multiplied by both coverages. The adsorbate's atoms vibrate harmonically on a rigid slab, with imaginary modes and those under 50 cm⁻¹ raised to that, which understates the entropy of what is loosely bound. They leave out the layer's own vibrations and the entropy of its arrangements. The products apart have no energy here, so no rise to them is counted.", "°C": [200, 300, 400], "forward": {"rev-vdW-DF2_zero_point_change_to_the_top_eV": -0.17, "rev-vdW-DF2_prefactor_over_the_top_at_300_°C_per_s": "1.1e+12", "log10_rate_constant_per_s": {"rev-vdW-DF2": [12.1, 12.2, 12.2], "r²SCAN+rVV10": [13.0, 13.1, 13.1], "optB88-vdW": [11.1, 11.3, 11.5], "RPBE": [4.7, 6.0, 7.0], "range": [8.3, 7.1, 6.1], "range_without_RPBE": [1.9, 1.8, 1.6]}}, "from_the_gas": {"about": "Of an ideal gas that is trapped at every collision, and then either leaves or takes this step, on 15 sites a nm². It assumes a free way to where the path begins, which may be a ready hole in the layer, so the real chance may be orders of magnitude lower.", "collisions_per_site_and_s_at_10_Pa": [4200.0, 3800.0, 3500.0], "log10_chance_per_collision_if_the_way_in_is_free": {"rev-vdW-DF2": [0.0, 0.0, 0.0], "r²SCAN+rVV10": [0.0, 0.0, 0.0], "optB88-vdW": [0.0, 0.0, 0.0], "RPBE": [-16.6, -14.6, -13.2], "range": [16.6, 14.6, 13.2], "range_without_RPBE": [0.0, 0.0, 0.0]}}}, "in_rev-vdW-DF2": {"apart": {"Ir(cod)(Cp)*": "it lies clear of the slab"}, "along_the_path": {"before": {"eV_against_the_top_on_the_structures_mesh": -0.09, "parting_C26–H27_Å": 1.18, "bonded": "C to 1 Ir; H to 1 Ir"}, "top": {"eV_against_the_top_on_the_structures_mesh": 0.0, "parting_C26–H27_Å": 1.5, "bonded": "C to 1 Ir; H to 1 Ir"}, "after": {"eV_against_the_top_on_the_structures_mesh": -0.33, "parting_C26–H27_Å": 2.35, "bonded": "C to 1 Ir; H to 3 Ir"}}, "at_the_top": {"bonds_to_the_slab_Å": {"C26–Ir(s)": [2.11], "H27–Ir(s)": [1.7]}, "own_bonds_Å": {"Ir1–C2": 2.13, "Ir1–C4": 2.12, "C2–C4": 1.44, "C4–C6": 1.53, "C6–C9": 1.54, "Ir1–C12": 2.12, "C9–C12": 1.52, "Ir1–C14": 2.13, "C12–C14": 1.44, "C14–C16": 1.53, "C2–C19": 1.52, "C16–C19": 1.54, "Ir1–C22": 2.25, "Ir1–C24": 2.22, "C22–C24": 1.44, "Ir1–C26": 2.36, "C24–C26": 1.46, "Ir1–C28": 2.29, "C26–C28": 1.44, "Ir1–C30": 2.25, "C22–C30": 1.43, "C28–C30": 1.44}, "bader_charge_e": -0.12, "bader_charges_e": {"Ir1": 0.53, "C2": -0.1, "C4": -0.09, "C6": 0.05, "C9": 0.06, "C12": -0.09, "C14": -0.11, "C16": 0.04, "C19": 0.04, "C22": -0.11, "C24": -0.13, "C26": -0.17, "C28": -0.1, "C30": -0.12}, "work_function_eV": {"the_layer_alone": 3.64, "with_it": 3.61}, "wavenumbers_cm-1": "725i 29 31 54 65 66 94 139 170 187 212 234 252 271 302 322 335 364 399 413 486 499 524 539 572 580 601 681 695 771 774 800 805 813 821 825 833 865 875 878 887 898 958 971 990 991 994 996 1005 1038 1057 1075 1091 1142 1157 1163 1168 1188 1219 1226 1265 1276 1281 1305 1310 1313 1336 1346 1351 1383 1388 1410 1427 1430 1437 1459 1589 2864 2887 2890 2926 2941 2946 2949 2962 2964 2976 2980 3011 3111 3121 3127 3143", "to_the_nearest_spectators_Å": ["H25–H(l) 2.08", "H20–H(l) 2.59", "C26–N(l) 3.08"], "structure_Å": "Ir1 0.00 0.00 3.99; C2 -1.70 1.20 4.44; H3 -2.65 0.66 4.28; C4 -0.99 0.87 5.65; H5 -1.45 0.09 6.28; C6 -0.18 1.90 6.43; H7 -0.29 1.71 7.51; H8 -0.60 2.91 6.25; C9 1.30 1.86 6.03; H10 1.79 2.84 6.19; H11 1.83 1.15 6.69; C12 1.48 1.38 4.60; H13 2.49 1.00 4.40; C14 0.76 1.93 3.49; H15 1.25 1.89 2.51; C16 -0.23 3.09 3.61; H17 -0.17 3.68 2.68; H18 0.08 3.76 4.42; C19 -1.67 2.58 3.81; H20 -2.16 2.53 2.82; H21 -2.27 3.29 4.41; C22 0.86 -2.05 4.28; H23 1.50 -2.32 5.12; C24 1.30 -1.51 3.02; H25 2.34 -1.37 2.73; C26 0.17 -1.42 2.11; H27 0.05 -0.14 1.34; C28 -0.98 -1.76 2.90; H29 -2.00 -1.78 2.53; C30 -0.56 -2.17 4.21; H31 -1.22 -2.53 5.00; Ir(s) 0.23 -1.18 0.01; H(l) 2.99 0.51 2.11; H(l) -2.40 5.02 2.17; N(l) 0.14 -4.33 1.09"}}, "notes": ["Ir(cod)(Cp)* is bound differently on the clean face (C to 1 Ir), so the two faces' values are of unlike states.", "Where a top lies below the reactants or the products, the barrier is only the rise to the higher of those.", "In RPBE the reactant lies above the free molecule at this structure, so barriers and rates from that state mean little there."], "doubts": ["The barrier to getting through the layer from the gas has no estimate here, and may be what limits this step."], "run_times": ["a search for a fragment's layers with the learned potential PET-MAD (200 atoms): 5,851 s on 16 vCPUs (AMD EPYC).", "anneals by molecular dynamics, and relaxations with a learned potential, and not DFT (168 atoms): 184 s on one shared H100.", "relaxations with a learned potential, and not DFT (168 atoms): 2 s on one shared H100.", "rev-vdW-DF2 relaxation of a slab in our DFT code, 5 runs (168 atoms): 216 to 295 s each on 16 vCPUs (AMD EPYC).", "a run of our DFT code that needed more memory, 4 runs (168 to 199 atoms): 299 to 605 s each on 16 vCPUs (AMD EPYC, Intel Xeon).", "rev-vdW-DF2 single point on a slab in our DFT code, with a search for lower electronic states, 4 runs (168 to 199 atoms): 975 to 1,170 s each on 32 vCPUs (AMD EPYC, Intel Xeon).", "a search for a fragment's poses with the learned potential PET-MAD (181 atoms): 1,373 s on 16 vCPUs (AMD EPYC).", "a search for a step's saddles with the learned potential PET-MAD, 2 runs (181 to 199 atoms): 1,979 to 2,910 s each on 16 vCPUs (AMD EPYC).", "a search for a fragment's poses among spectators with the learned potential PET-MAD (199 atoms): 1,009 s on 16 vCPUs (Intel Xeon).", "rev-vdW-DF2 search for a saddle and its ends in our DFT code, with the learned potential PET-MAD choosing the steps (199 atoms): 2,627 s on 16 vCPUs (AMD EPYC).", "r²SCAN+rVV10 single point on a slab in our DFT code, with a search for lower electronic states, 3 runs (168 to 199 atoms): 865 to 989 s each on 16 vCPUs (AMD EPYC, Intel Xeon).", "optB88-vdW single point on a slab in our DFT code, with a search for lower electronic states, 3 runs (168 to 199 atoms): 313 to 472 s each on 16 vCPUs (AMD EPYC, Intel Xeon).", "RPBE single point on a slab in our DFT code, with a search for lower electronic states, 3 runs (168 to 199 atoms): 285 to 645 s each on 16 vCPUs (AMD EPYC, Intel Xeon).", "rev-vdW-DF2 single point on a slab in our DFT code, with a search for lower electronic states, 2 runs (168 atoms): 105 to 124 s each on 16 vCPUs (AMD EPYC, Intel Xeon).", "rev-vdW-DF2 force constants of an adsorbate by finite differences in our DFT code, 6 runs (199 atoms): 1,768 to 6,963 s each on 16 vCPUs (AMD EPYC, Intel Xeon)."]}